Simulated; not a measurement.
{"title": "First ligand exchange, on hydroxylated monoclinic ZrO₂(-111), with 2.3 terminal OH, 2.3 bridging OH and 2.3 H₂O per nm²: ZnEt₂ binds at O–H and loses Et as C₂H₆", "sort": "first ligand exchange", "process": "Steps of this sort occur in a precursor's half-cycle of atomic layer deposition. These molecules and this surface are one of many combinations that were calculated for comparison, and need not be a working process.", "equation": "O–H* + ZnEt₂ → O–ZnEt* + C₂H₆", "notation": "A star marks what is bound to the surface. Et is ethyl.", "surface": "hydroxylated monoclinic ZrO₂(-111), with 2.3 terminal OH, 2.3 bridging OH and 2.3 H₂O per nm²", "molecules": ["ZnEt₂, diethylzinc (DEZ)", "C₂H₆, ethane"], "series": [{"series": "on several surfaces: ZnEt₂ binds at X–H and loses Et as C₂H₆", "what_changes": "the surface", "here": "hydroxylated monoclinic ZrO₂(-111), with 2.3 terminal OH, 2.3 bridging OH and 2.3 H₂O per nm²"}], "method": {"slab": "The slab was cut from the bulk crystal, with 3 trilayers, of which the lowest is held. Water was partly split on it, at places that were sought with the learned potential PET-MAD and ranked in r²SCAN+rVV10. Its back has the same ending, which is held too. The cell has r²SCAN+rVV10's own lattice constants. For this record DFT relaxed all but the 54 held atoms of the slab's 144 (Zr₃₆H₂₄O₈₄), in a periodic cell of 11.97 by 12.18 Å at 114° (1.33 nm²) that is 27.5 Å high.", "dft": "Plane-wave PAW DFT in our DFT code, with a cutoff of 540 eV (around which the plane waves fade out), the Γ point alone, Gaussian smearing of 0.01 eV and a dipole correction. Each gas is one molecule in a box, at the same cutoff. Structures were converged on r²SCAN+rVV10's own forces, to 0.03 eV/Å unless a doubt says otherwise, by our optimiser, in which a learned potential only chooses the next point. Each energy is then a single point with a search for lower electronic states, magnetic ones included. The values in HSE06-D3(BJ), rev-vdW-DF2, RPBE and ωB97M-V are such single points on r²SCAN+rVV10's structures, and not those methods' own minima or saddles. RPBE has no dispersion term, so can put a state that dispersion binds, as it does a large adsorbed molecule, far too high.", "search": "Paths were searched with the potential PET-MAD (PET-MAD-S 1.6, learned from r²SCAN without spin), with D3(BJ) added. From 30 choices of reacting atoms it relaxed 224 poses with the bonds half made, tried to climb from 32 of them to saddles, and drove the bonds from 20 other starts, and found 47 paths, repeats included. The choices were of these sorts: at an OH₂ bonded to one Zr, with that group's own hydrogen; at an OH bonded to one Zr, with that group's own hydrogen; at an OH bonded to two Zr, with that group's own hydrogen; at an OH₂ bonded to one Zr, with the proton of a neighbour, an OH bonded to one Zr; at an OH bonded to two Zr, with the proton of a neighbour, an OH bonded to one Zr; at an OH bonded to one Zr, with the proton of a neighbour, an OH₂ bonded to one Zr; at an OH bonded to one Zr, with the proton of a neighbour, an OH bonded to two Zr; at an OH bonded to one Zr, with that group's own hydrogen, from a start that also touches an OH₂ bonded to one Zr; and 4 more. A second learned potential made 192 further searches for saddles and relaxed 200 poses of the adsorbed gas. The path that is given began as the second potential's proposal. 10 of the lowest paths were then tried in DFT. The record gives one that runs downhill from the gas if there is one, and otherwise the lowest, preferring those without side reactions. Each saddle has a negative curvature in DFT, and was followed down on both sides. A lower path, or another reaction altogether, may exist. Any barrier between the gas and the path's start wasn't searched for in DFT.", "zero_point_terms": "They are harmonic, from the vibrations of 18 atoms at and around the reacting bonds, with all the others held. Each is for r²SCAN+rVV10's own states, and needn't suit a method whose value is between others. None is given for a value whose free molecule isn't wholly among those atoms.", "warnings": "The optimiser's points go through the program's interface for dynamics, which can warn of a trajectory's energy whenever the search jumps to an unrelated structure. A real change of electronic state at a given structure shows against its single point, and is then listed as a doubt."}, "known_errors": ["This sort of step missed our check against measurements. Against 4 measured apparent activation energies, of silanes with silica's OH and of water with Al–CH₃, with zero-point terms added, r²SCAN+rVV10 was off by 0.27 eV on average (31% of their mean size), and too low in 2. On the same structures the error was 0.26 eV (30%) in HSE06-D3(BJ), 0.28 eV (33%) in rev-vdW-DF2, 0.48 eV (56%) in RPBE. Of 5 differences over 0.3 eV between those cases, r²SCAN+rVV10 had the right sign in 3, and was off by 0.45 eV (55%) on average. One reference was measured in supercritical CO₂, and one is our slope through two measured rates. No barrier of a metal precursor, or on a nitride, was checked. As a rough test of energies, one molecule's ligand exchanges in r²SCAN+rVV10 released this share of a whole cycle's measured heat, which includes the film's condensation: 72% for Al₂O₃.", "In 97 random steps of this kind, searched with one potential, a second search with twice the tries found a path more than 0.1 eV lower, or one with no barrier, in 16, where barriers averaged 0.9 eV. Three slower ones hadn't ended, and neither search can find a mechanism that wasn't among its routes.", "On our structures, mostly of non-metals, VASP's single points repeated 133 of r²SCAN+rVV10's barriers to 0.008 eV on average (1% of their mean size), and 159 reaction energies to 0.012 eV (1%). A finer k-mesh moved such values by under 0.01 eV on average (under 1%), and by 0.17 eV at most.", "Energies are electronic ones, extrapolated to no smearing, with no zero-point, thermal or entropy terms and no spin–orbit coupling. They hold for this slab and coverage, and the slab's size wasn't varied for this case."], "doubts": ["Some of these results are doubtful; see the notes after them."], "reacting_bonds": {"site_and_mechanism": "at an OH₂ bonded to one Zr, with the proton of a neighbour, an OH bonded to one Zr", "bonds_to_form": ["H144–C147", "Zn145–O135"], "bonds_to_break": ["O130–H144", "Zn145–C147"]}, "outcome": "One saddle was found on the path.", "values": [{"quantity": "barrier", "definition": "The energy of the saddle less that of the adsorbed complex. The path itself starts 0.21 eV above the latter, and no barrier between those two was calculated.", "eV": {"r²SCAN+rVV10": 0.53, "HSE06-D3(BJ)": 0.54, "rev-vdW-DF2": 0.48, "RPBE": 0.32, "ωB97M-V": 0.65}, "agreement": "The slab's 4 methods with dispersion span 0.17 eV, or 32% of r²SCAN+rVV10's value.", "zero_point_term_to_add_eV": {"r²SCAN+rVV10": -0.12}}, {"quantity": "saddle's energy from the gas", "definition": "The energy of the saddle less that of the reactants apart. It's negative where the saddle lies below the gas's level.", "eV": {"r²SCAN+rVV10": -0.56, "HSE06-D3(BJ)": -0.54, "rev-vdW-DF2": -0.08, "RPBE": 1.34, "ωB97M-V": -0.42}, "agreement": "The slab's 4 methods with dispersion agree on the sign, and span 0.48 eV, or 86% of r²SCAN+rVV10's value. RPBE, without dispersion, has the opposite sign to r²SCAN+rVV10."}, {"quantity": "reverse barrier", "definition": "The energy of the saddle less that of the path's end.", "eV": {"r²SCAN+rVV10": 1.18, "HSE06-D3(BJ)": 1.15, "rev-vdW-DF2": 1.2, "RPBE": 1.34, "ωB97M-V": 1.31}, "agreement": "The slab's 4 methods with dispersion span 0.16 eV, or 14% of r²SCAN+rVV10's value.", "zero_point_term_to_add_eV": {"r²SCAN+rVV10": -0.13}}, {"quantity": "largest rise", "definition": "Each method's own largest rise from one state to a later one, between the reactants and the products, among the states that it calculated. In r²SCAN+rVV10 it's from the adsorbed complex to the saddle.", "eV": {"r²SCAN+rVV10": 0.53, "HSE06-D3(BJ)": 0.54, "rev-vdW-DF2": 0.48, "RPBE": 1.34, "ωB97M-V": 0.65}, "agreement": "The slab's 4 methods with dispersion span 0.17 eV, or 32% of r²SCAN+rVV10's value.", "zero_point_term_to_add_eV": {"r²SCAN+rVV10": -0.12}}, {"quantity": "adsorption energy", "definition": "The energy of the adsorbed complex less that of the reactants apart. It's negative where the gas binds, before it reacts. Only places near the reacting sites were searched.", "eV": {"r²SCAN+rVV10": -1.08, "HSE06-D3(BJ)": -1.08, "rev-vdW-DF2": -0.57, "RPBE": 1.02, "ωB97M-V": -1.07}, "agreement": "The slab's 4 methods with dispersion agree on the sign, and span 0.51 eV, or 47% of r²SCAN+rVV10's value. RPBE, without dispersion, has the opposite sign to r²SCAN+rVV10."}, {"quantity": "reaction energy", "definition": "The energy of the products apart less that of the reactants apart. It's negative where the step releases energy. The surface after was relaxed from this path's end, and may not be in its lowest form.", "eV": {"r²SCAN+rVV10": -1.42, "HSE06-D3(BJ)": -1.36, "rev-vdW-DF2": -1.05, "RPBE": -0.28, "ωB97M-V": -1.4}, "agreement": "The slab's 4 methods with dispersion agree on the sign, and span 0.37 eV, or 26% of r²SCAN+rVV10's value. RPBE, without dispersion, has the same sign as r²SCAN+rVV10."}, {"quantity": "reaction energy to the lowest product found", "definition": "The same equation's energy, to the lowest product of a separate search over sites and conformers, which a learned potential proposed and DFT relaxed. No path to that product was calculated. This case's series take this value. Its route or site, before it relaxed: at an OH₂ bonded to one Zr, with the proton of a neighbour, an OH bonded to one Zr. In it O130 is bonded to H136, Zn145 and Zr103; O135 is bonded to H141, Zn145 and Zr114; H136 is bonded to O130; Zn145 is bonded to C154, O135, O130 and O109.", "eV": {"r²SCAN+rVV10": -1.99, "HSE06-D3(BJ)": -1.98, "rev-vdW-DF2": -1.56, "RPBE": -0.8, "ωB97M-V": -2.0}, "agreement": "The slab's 4 methods with dispersion agree on the sign, and span 0.44 eV, or 22% of r²SCAN+rVV10's value. RPBE, without dispersion, has the same sign as r²SCAN+rVV10."}, {"quantity": "reaction energy before anything leaves", "definition": "The energy of the path's end less that of the reactants apart.", "eV": {"r²SCAN+rVV10": -1.73, "HSE06-D3(BJ)": -1.69, "rev-vdW-DF2": -1.28, "RPBE": 0.0, "ωB97M-V": -1.73}, "agreement": "The slab's 4 methods with dispersion agree on the sign, and span 0.45 eV, or 26% of r²SCAN+rVV10's value."}, {"quantity": "desorption energy of what leaves", "definition": "The energy of the products apart less that of the path's end. It includes the surface's relaxation afterwards, and no barrier to it was searched for.", "eV": {"r²SCAN+rVV10": 0.31, "HSE06-D3(BJ)": 0.34, "rev-vdW-DF2": 0.22, "RPBE": -0.28, "ωB97M-V": 0.33}, "agreement": "The slab's 4 methods with dispersion agree on the sign, and span 0.12 eV, or 39% of r²SCAN+rVV10's value. RPBE, without dispersion, has the opposite sign to r²SCAN+rVV10.", "zero_point_term_to_add_eV": {"r²SCAN+rVV10": -0.03}}], "rate_constants": {"about": "log₁₀ of rates in s⁻¹ over one saddle at one site, by harmonic transition-state theory. Each takes its method's energies, and r²SCAN+rVV10's quantum vibrations of the atoms that the zero-point terms cover, with those under 50 cm⁻¹ raised to that. The spread is that of the methods with dispersion. It isn't the whole error, since tunnelling, other paths, anharmonic motion and the other atoms' entropy are left out. None is given where a barrier is too low for the theory, or from a molecule that the method binds by under 3kT. They haven't been checked against measurements, and aren't rates of growth or etching.", "tables": [{"of": "From the adsorbed complex over the saddle. The molecule can desorb instead, so this doesn't rank gases by how readily they react.", "rates": [{"celsius": 100, "log10_per_second": {"r²SCAN+rVV10": 7.5, "HSE06-D3(BJ)": 7.4, "rev-vdW-DF2": 8.1, "RPBE": null, "ωB97M-V": 5.9}, "spread_in_decades": 2.2}, {"celsius": 200, "log10_per_second": {"r²SCAN+rVV10": 8.7, "HSE06-D3(BJ)": 8.7, "rev-vdW-DF2": 9.2, "RPBE": null, "ωB97M-V": 7.5}, "spread_in_decades": 1.7}, {"celsius": 300, "log10_per_second": {"r²SCAN+rVV10": 9.5, "HSE06-D3(BJ)": 9.5, "rev-vdW-DF2": 9.9, "RPBE": null, "ωB97M-V": 8.5}, "spread_in_decades": 1.4}, {"celsius": 400, "log10_per_second": {"r²SCAN+rVV10": 10.1, "HSE06-D3(BJ)": 10.1, "rev-vdW-DF2": 10.4, "RPBE": null, "ωB97M-V": 9.2}, "spread_in_decades": 1.2}]}, {"of": "Backwards from the path's end over the saddle. The molecule can desorb instead, so this doesn't rank gases by how readily they react.", "rates": [{"celsius": 100, "log10_per_second": {"r²SCAN+rVV10": -2.3, "HSE06-D3(BJ)": -2.0, "rev-vdW-DF2": -2.6, "RPBE": null, "ωB97M-V": -4.1}, "spread_in_decades": 2.1}, {"celsius": 200, "log10_per_second": {"r²SCAN+rVV10": 0.7, "HSE06-D3(BJ)": 0.9, "rev-vdW-DF2": 0.5, "RPBE": null, "ωB97M-V": -0.7}, "spread_in_decades": 1.6}, {"celsius": 300, "log10_per_second": {"r²SCAN+rVV10": 2.6, "HSE06-D3(BJ)": 2.8, "rev-vdW-DF2": 2.4, "RPBE": null, "ωB97M-V": 1.4}, "spread_in_decades": 1.4}, {"celsius": 400, "log10_per_second": {"r²SCAN+rVV10": 4.0, "HSE06-D3(BJ)": 4.1, "rev-vdW-DF2": 3.8, "RPBE": null, "ωB97M-V": 3.0}, "spread_in_decades": 1.1}]}]}, "states": {"about": "All of these are r²SCAN+rVV10's, unless a key names another method. An atom's number is its place in the cell, and a bonded neighbour is any atom within about 1.3 times the sum of the covalent radii, which at a saddle can be a mere contact. Energies count from the surface before the step, with any arriving gas far away. An imaginary wavenumber is from DFT's curvature along a direction that the optimiser's model gave, so its size is a lower limit. Stiff vibrations are the harmonic ones above 1300 cm⁻¹, of the atoms around the reacting bonds alone. A slab's gap and edges are those of the whole thin slab at its k-points, surface states and underside included, so they aren't the material's own. Where a molecule has no bound empty level, its LUMO is a state of its box. The dipole is the whole cell's, and is positive where its positive end is on top.", "in_order": [{"state": "the surface before the step", "is": "a minimum", "lengths_Å": {"O130–H144": 0.96}, "stiff_vibrations_per_cm": [1667, 2940, 3746, 3827], "bonded_neighbours_Å": {"O130": "H144 0.96, Zr103 2.11", "O135": "H141 0.97, H136 1.01, Zr114 2.32", "H144": "O130 0.96"}, "bader_charges_e": {"O130": -1.26, "O135": -1.24, "H144": 0.57}, "gap_eV": {"r²SCAN+rVV10": 4.49, "HSE06-D3(BJ)": 5.59}, "band_edges_from_the_vacuum_eV": {"r²SCAN+rVV10": {"highest_filled": -6.65, "lowest_empty": -2.16}, "HSE06-D3(BJ)": {"highest_filled": -7.36, "lowest_empty": -1.77}}, "dipole_e_Å": 0.0}, {"state": "the arriving gas", "is": "a molecule of ZnC₄H₁₀", "lengths_Å": {"Zn145–C147": 1.93}, "bonded_neighbours_Å": {"Zn145": "C154 1.93, C147 1.93", "C147": "H152 1.10, H151 1.10, C146 1.53, Zn145 1.93"}, "bader_charges_e": {"Zn145": 0.78, "C147": -0.31}, "homo_lumo_gap_eV": {"r²SCAN+rVV10": 5.15, "HSE06-D3(BJ)": 5.59}}, {"state": "the adsorbed complex", "is": "a minimum off the path, the lowest that was found with the gas whole, which may lie at another site", "energy_eV": -1.08, "lengths_Å": {"Zn145–C147": 2.06, "Zn145–O132": 2.12, "Zn145–O119": 2.15}, "bonded_neighbours_Å": {"O119": "Zn145 2.15, Zr113 2.16, Zr104 2.22, Zr116 2.25", "O132": "H143 0.97, Zn145 2.12, Zr104 2.20", "Zn145": "C154 1.99, C147 2.06, O132 2.12, O119 2.15", "C147": "H151 1.10, H152 1.10, C146 1.54, Zn145 2.06, Zr116 2.73"}, "bader_charges_e": {"O119": -1.36, "O132": -1.28, "Zn145": 0.97, "C147": -0.41, "sum over the atoms from the gas": 0.0}, "gap_eV": {"r²SCAN+rVV10": 3.42, "HSE06-D3(BJ)": 4.34}, "dipole_e_Å": 0.04, "other_bonds_since_the_reactants": "Zr116–C147, Zr116–H152, O119–Zn145 and O132–Zn145 formed"}, {"state": "the path's start", "is": "a minimum", "energy_eV": -0.88, "lengths_Å": {"H144–C147": 2.25, "Zn145–O135": 2.22, "O130–H144": 0.97, "Zn145–C147": 1.98}, "other_bonds_since_the_reactants": "O109–Zn145, Zr116–C154, Zr116–H159 and O130–H136 formed, and O135–H136 parted"}, {"state": "the saddle", "is": "a saddle", "energy_eV": -0.56, "lengths_Å": {"H144–C147": 1.45, "Zn145–O135": 2.05, "O130–H144": 1.21, "Zn145–C147": 2.13}, "angles_deg": {"O130–H144–C147": 167, "Zn145–C147–H144": 68, "C147–Zn145–O135": 112}, "imaginary_wavenumber_per_cm": 989, "bonded_neighbours_Å": {"O130": "H136 0.97, H144 1.21, Zr103 2.21", "O135": "H141 0.96, Zn145 2.05, Zr114 2.16", "H144": "O130 1.21", "Zn145": "C154 2.02, C147 2.13, O135 2.05, O109 2.13", "C147": "H152 1.10, H151 1.10, C146 1.53, Zn145 2.13"}, "bader_charges_e": {"O130": -1.25, "O135": -1.27, "H144": 0.47, "Zn145": 1.08, "C147": -0.4}, "gap_eV": {"r²SCAN+rVV10": 3.48, "HSE06-D3(BJ)": 4.44}, "dipole_e_Å": 0.12, "other_bonds_since_the_reactants": "O109–Zn145, Zr116–C154, Zr116–H159 and O130–H136 formed, and O135–H136 parted"}, {"state": "the path's end", "is": "a minimum", "energy_eV": -1.73, "lengths_Å": {"H144–C147": 1.1, "Zn145–O135": 1.87, "O130–H144": 3.3, "Zn145–C147": 3.31}, "bonded_neighbours_Å": {"O130": "H136 0.96, Zr103 2.18, Zr115 2.39", "O135": "H141 0.96, Zn145 1.87, Zr114 2.21", "H144": "C147 1.10", "Zn145": "O135 1.87, O109 2.13, C154 1.95", "C147": "H152 1.09, H151 1.09, H144 1.10, C146 1.52"}, "bader_charges_e": {"O130": -1.25, "O135": -1.26, "H144": -0.02, "Zn145": 1.06, "C147": 0.04}, "gap_eV": {"r²SCAN+rVV10": 4.26, "HSE06-D3(BJ)": 5.23}, "dipole_e_Å": 0.26, "other_bonds_since_the_reactants": "O109–Zn145, Zr115–O130 and O130–H136 formed, and O135–H136 parted"}, {"state": "the surface after the step", "is": "a minimum", "lengths_Å": {"Zn145–O135": 1.87}, "stiff_vibrations_per_cm": [1447, 2975, 3048, 3770, 3881], "bonded_neighbours_Å": {"O130": "H136 0.96, Zr103 2.17, Zr115 2.40", "O135": "H141 0.96, Zn145 1.87, Zr114 2.21", "Zn145": "O135 1.87, O109 2.14, C154 1.95"}, "bader_charges_e": {"O130": -1.26, "O135": -1.26, "Zn145": 1.04}, "gap_eV": {"r²SCAN+rVV10": 4.27, "HSE06-D3(BJ)": 5.24}, "band_edges_from_the_vacuum_eV": {"r²SCAN+rVV10": {"highest_filled": -6.13, "lowest_empty": -1.85}, "HSE06-D3(BJ)": {"highest_filled": -6.69, "lowest_empty": -1.45}}, "dipole_e_Å": 0.24, "other_bonds_since_the_reactants": "O109–Zn145, Zr115–O130 and O130–H136 formed, and O135–H136 parted"}, {"state": "the leaving gas", "is": "a molecule of C₂H₆", "lengths_Å": {"H144–C147": 1.09}, "bonded_neighbours_Å": {"H144": "C147 1.09", "C147": "H151 1.09, H152 1.09, H144 1.09, C146 1.52"}, "bader_charges_e": {"H144": -0.02, "C147": 0.06}, "homo_lumo_gap_eV": {"r²SCAN+rVV10": 8.37, "HSE06-D3(BJ)": 8.77}}]}, "structures": {"about": "Positions in Å of the reacting groups and the atoms that hold them, with the vacuum along +z. The slab is periodic in its plane, so two bonded atoms may be printed a cell apart. The minima and saddles are r²SCAN+rVV10's.", "the path's start": "Zr103 2.05 5.76 14.78; O109 0.18 5.15 15.39; Zr114 -1.11 7.10 15.10; Zr115 5.04 7.30 15.17; Zr116 -1.30 3.59 15.27; O130 2.15 6.84 16.81; O135 -0.43 6.95 17.17; H136 1.18 7.05 17.03; H141 -0.74 7.59 17.81; H144 2.44 6.24 17.51; Zn145 -0.01 4.81 17.58; C146 1.59 5.75 19.92; C147 1.52 4.67 18.83; H148 2.42 5.61 20.62; H149 1.69 6.76 19.51; H150 0.67 5.77 20.52; H151 1.40 3.69 19.32; H152 2.50 4.57 18.33; C153 -2.59 4.89 18.69; C154 -1.82 3.86 17.85; H155 -2.90 5.73 18.06; H156 -3.49 4.47 19.15; H157 -1.97 5.29 19.50; H158 -1.52 3.01 18.48; H159 -2.57 3.41 17.17", "the saddle": "Zr103 2.08 5.77 14.81; O109 0.18 5.16 15.40; Zr114 -1.12 7.10 15.10; Zr115 5.04 7.30 15.18; Zr116 -1.29 3.57 15.24; O130 2.22 6.67 16.82; O135 -0.55 6.98 17.18; H136 1.46 7.26 16.94; H141 -0.88 7.61 17.83; H144 1.87 5.78 17.57; Zn145 -0.06 5.02 17.51; C146 1.69 5.67 19.93; C147 1.72 4.83 18.66; H148 2.26 5.23 20.75; H149 2.10 6.67 19.75; H150 0.66 5.81 20.29; H151 1.31 3.83 18.85; H152 2.76 4.59 18.38; C153 -2.71 4.80 18.71; C154 -1.66 3.90 18.05; H155 -3.11 5.52 17.99; H156 -3.55 4.24 19.12; H157 -2.27 5.37 19.54; H158 -1.24 3.20 18.78; H159 -2.20 3.22 17.37", "the path's end": "Zr103 2.10 5.79 14.87; O109 0.19 5.19 15.54; Zr114 -1.10 7.13 15.07; Zr115 4.93 7.29 15.29; Zr116 -1.27 3.54 15.18; O130 2.95 6.86 16.56; O135 -0.57 7.12 17.22; H136 2.45 7.59 16.95; H141 -0.89 7.81 17.81; H144 1.57 4.13 17.80; Zn145 -0.74 5.27 17.46; C146 1.67 5.46 19.54; C147 2.16 4.28 18.71; H148 2.27 5.58 20.45; H149 1.75 6.39 18.97; H150 0.63 5.34 19.85; H151 2.10 3.34 19.28; H152 3.20 4.41 18.41; C153 -2.96 4.23 18.94; C154 -1.62 3.78 18.35; H155 -3.62 4.63 18.17; H156 -3.50 3.40 19.43; H157 -2.83 5.01 19.69; H158 -0.95 3.39 19.12; H159 -1.79 2.91 17.69"}, "notes_on_the_results": {"doubts": ["By the path's start, O135–H136 parted too. The equation doesn't show that, and the energies include it."]}, "run_times": ["search for the step's paths with the learned potential PET-MAD and D3(BJ) (159 atoms): 5,961 s on 16 vCPUs (AMD EPYC).", "first guesses at the step's saddles with the learned potential PET-MAD and D3(BJ) (159 atoms): 461 s on 16 vCPUs (Intel Xeon).", "searches for saddles and their ends with a learned potential, and not DFT, 3 runs (159 atoms): 52 to 310 s each on one shared H100.", "turning groups about their bonds, with no energies: 3 s on 4 vCPUs (AMD EPYC).", "relaxations with a learned potential, and not DFT, 2 runs (151 to 159 atoms): 56 to 70 s each on one shared H100.", "checks of the proposed structures with the learned potential PET-MAD and D3(BJ), 2 runs (159 atoms): 65 to 763 s each on 8 vCPUs (Intel Xeon).", "r²SCAN+rVV10 relaxation in our DFT code, with the learned potential PET-MAD choosing the steps, 11 runs (144 to 159 atoms): 57 to 142 s each on 16 vCPUs (AMD EPYC, Intel Xeon).", "r²SCAN+rVV10 single point in our DFT code, with a search for lower electronic states, 14 runs (144 to 159 atoms): 100 to 306 s each on 16 vCPUs (AMD EPYC, Intel Xeon).", "r²SCAN+rVV10 relaxation of a molecule in our DFT code, with the learned potential PET-MAD choosing the steps, 3 runs (8 to 15 atoms): 15 to 30 s each on 8 vCPUs (AMD EPYC).", "r²SCAN+rVV10 single point of a molecule in our DFT code, with a search for lower electronic states, 3 runs (8 to 15 atoms): 35 to 77 s each on 8 vCPUs (AMD EPYC, Intel Xeon).", "r²SCAN+rVV10 search for saddles and their ends in our DFT code, with the learned potential PET-MAD choosing the steps (159 atoms): 2,075 s on 16 vCPUs (AMD EPYC).", "search for the lowest product with the learned potential PET-MAD and D3(BJ) (159 atoms): 619 s on 16 vCPUs (AMD EPYC).", "rev-vdW-DF2 single point in our DFT code, with a search for lower electronic states, 2 runs (144 to 151 atoms): 89 to 216 s each on 16 vCPUs (Intel Xeon).", "RPBE single point in our DFT code, with a search for lower electronic states, 2 runs (144 to 151 atoms): 30 to 45 s each on 16 vCPUs (AMD EPYC).", "HSE06-D3(BJ) single point in our DFT code, with a search for lower electronic states (151 atoms): 450 s on 16 vCPUs (AMD EPYC).", "ωB97M-V single point in our DFT code, with a search for lower electronic states (151 atoms): 4,244 s on 16 vCPUs (Intel Xeon).", "rev-vdW-DF2 single point of a molecule in our DFT code, with a search for lower electronic states, 2 runs (8 to 15 atoms): 21 to 26 s each on 8 vCPUs (AMD EPYC, Intel Xeon).", "RPBE single point of a molecule in our DFT code, with a search for lower electronic states, 2 runs (8 to 15 atoms): 12 to 13 s each on 8 vCPUs (AMD EPYC, Intel Xeon).", "HSE06-D3(BJ) single point of a molecule in our DFT code, with a search for lower electronic states, 2 runs (8 to 15 atoms): 30 to 31 s each on 8 vCPUs (AMD EPYC, Intel Xeon).", "ωB97M-V single point of a molecule in our DFT code, with a search for lower electronic states, 2 runs (8 to 15 atoms): 71 to 85 s each on 8 vCPUs (AMD EPYC, Intel Xeon).", "HSE06-D3(BJ) single point in our DFT code, with a search for lower electronic states (144 atoms): 39 s on one H100.", "ωB97M-V single point in our DFT code, with a search for lower electronic states (144 atoms): 50 s on one H100.", "rev-vdW-DF2 single points on 4 structures in our DFT code, with a search for lower electronic states (159 atoms): 284 s on 16 vCPUs (AMD EPYC).", "RPBE single points on 4 structures in our DFT code, with a search for lower electronic states (159 atoms): 254 s on 16 vCPUs (Intel Xeon).", "HSE06-D3(BJ) single points on 4 structures in our DFT code, with a search for lower electronic states (159 atoms): 1,471 s on 16 vCPUs (AMD EPYC).", "ωB97M-V single points on 4 structures in our DFT code, with a search for lower electronic states (159 atoms): 7,092 s on 16 vCPUs (AMD EPYC).", "r²SCAN+rVV10 force constants by finite differences in our DFT code, 5 runs (144 to 159 atoms): 366 to 1,652 s each on 16 vCPUs (AMD EPYC).", "r²SCAN+rVV10 force constants by finite differences in our DFT code, 2 runs (8 to 15 atoms): 253 to 366 s each on 8 vCPUs (AMD EPYC, Intel Xeon)."]}